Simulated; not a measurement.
{"formula": "CaRh2O6", "space_group": "P-31m", "property": "magnetic ordering temperature, exchange couplings and magnons", "method": {"name": "r²SCAN linear response, with a classical Monte Carlo", "program": "The DFT code and UppASD 6.0.2"}, "notes": ["These values belong to the calculated collinear order, which may well not be the real one, and another order would have others.", "The spins are turned slightly, with all the electrons free to relax, and the energy is mapped on E = −Σ J e·e over pairs of unit vectors, so a positive J favours parallel spins.", "The model leaves out anisotropy, which can hold a collinear order against a small gain.", "The Curie–Weiss temperature is much rougher than an ordering temperature, and can have the wrong sign where couplings compete.", "A coupling's neighbours are the number of such pairs that an atom of its first site has, on average.", "With the same couplings, quantum spins S would have mean-field and Curie–Weiss temperatures (S + 1)/S times as large as these classical ones.", "The remaining notes are on the crystal's structure and ground state.", "r²SCAN can choose the wrong magnetic order, or give one to a crystal that really has none."], "caution": "Some of these results are doubtful; see the notes after them.", "values": {"neel_temperature_K": null, "mean_field_temperature_K": null, "curie_weiss_temperature_K": 207, "model_keeps_the_order": false, "magnon_bandwidth_meV": null, "mean_spins_with_what_they_induce_μB": {"Rh": 1.81}, "chief_couplings": [{"pair": "Rh–Rh", "distance_Å": 2.97, "neighbours": 3, "spins": "33% opposed", "J_meV": 54.3}, {"pair": "Rh–Rh", "distance_Å": 5.14, "neighbours": 2, "spins": "parallel", "J_meV": -24.2}, {"pair": "Rh–Rh", "distance_Å": 5.14, "neighbours": 4, "spins": "opposed", "J_meV": -2.5}, {"pair": "Rh–Rh", "distance_Å": 5.79, "neighbours": 2, "spins": "opposed", "J_meV": -1.2}, {"pair": "Rh–Rh", "distance_Å": 5.79, "neighbours": 2, "spins": "parallel", "J_meV": 0.4}, {"pair": "Rh–Rh", "distance_Å": 5.79, "neighbours": 2, "spins": "opposed", "J_meV": -0.3}, {"pair": "Rh–Rh", "distance_Å": 5.93, "neighbours": 2, "spins": "opposed", "J_meV": -32.6}, {"pair": "Rh–Rh", "distance_Å": 5.93, "neighbours": 1, "spins": "opposed", "J_meV": 0.6}, {"pair": "Rh–Rh", "distance_Å": 7.85, "neighbours": 2, "spins": "parallel", "J_meV": 6.7}, {"pair": "Rh–Rh", "distance_Å": 7.85, "neighbours": 4, "spins": "half opposed", "J_meV": 0.4}, {"pair": "Rh–Rh", "distance_Å": 8.9, "neighbours": 4, "spins": "opposed", "J_meV": 5.0}, {"pair": "Rh–Rh", "distance_Å": 8.9, "neighbours": 2, "spins": "parallel", "J_meV": -0.1}, {"pair": "Rh–Rh", "distance_Å": 10.28, "neighbours": 2, "spins": "parallel", "J_meV": -5.1}, {"pair": "Rh–Rh", "distance_Å": 10.28, "neighbours": 4, "spins": "parallel", "J_meV": -0.1}]}, "structure": {"cell": {"a": 5.138, "c": 4.976}, "sites": [["Ca", "1a", 0, 0, 0], ["Rh", "2d", "1/3", "2/3", 0.5], ["O", "6k", 0.3665, 0, 0.288]], "relaxed_in": "r²SCAN", "starting_structure": "a calculated one from the Alexandria database"}, "ground_state": {"method": "r²SCAN", "program": "dft", "energy_above_hull_meV_per_atom": 68, "magnetic_order": "antiferromagnetic"}, "notes_on_the_results": {"notes": ["In this calculation it is an insulator, with a gap of 0.35 eV. That is judged on a k-mesh, between whose points so narrow a gap may close. The moment on O (0.33 μB) counts as induced, and not as a spin. Induced moments are by Hirshfeld's partitioning.", "All of one atom's couplings add up to: Rh +92.4 meV. In such a sum each counts as positive where it favours this order. The model fades them out between 7 and 14 Å, and each sum is of the faded ones, though the chief couplings are given whole. Pairs that the crystal's symmetry relates have different couplings in this order, which no Heisenberg model on a rigid lattice would give. One cause may be that the order strains the cell, so that the pairs' lengths differ from those listed by up to 0.11 Å. The couplings are therefore averaged, and then add up to: Rh +130 meV. In the model, parallel spins lie 38 meV per spin above this order, with the structure held.", "Cooled in UppASD, the model ends in another collinear order, 0.50 meV per spin below this order. That gain is 0.8% of the cooled state's energy. In that state the Rh–Rh pairs at 5.79 Å that are opposed in this order have a mean cosine of +1.00, and the Rh–Rh pairs at 7.15 Å that are parallel in this order have a mean cosine of −1.00. That is for the averaged couplings. With those that were calculated, a small turn lowers this order's energy markedly, so a canted state or another order may lie lower.", "In a classical Monte Carlo (UppASD) the cooled state orders at 155 K, against 508 K in mean field. Since that state isn't the collinear order that was calculated, neither of its temperatures is given as a value. In one direction its order has next to no stiffness, since its layers or chains are hardly coupled or since couplings cancel, and a lone layer or chain of such spins never quite orders. So the Monte Carlo's figure is only an estimate: the temperature at which the order spreads across the finite sample that was simulated, or across one of its layers. Whether and where the real crystal orders would depend on its anisotropy and on quantum fluctuations, which are left out.", "The response is on a k-mesh of 147 points, with a smearing of 0.05 eV.", "The remaining notes are on the crystal's structure and ground state.", "In its magnetic order, a distortion strains the crystal by up to 1.2% and shifts atoms by up to 0.03 Å, which is averaged out in the structure that is given.", "Without a U, the gap in r²SCAN of a compound with moments on an open d shell can be several times too narrow.", "The ground state leaves out spin–orbit coupling, which is strong on Rh, and can change or remove the moments, and with them the order and any gap."]}, "run_times": {"this_property": ["r²SCAN single point (18 atoms, 75 k-points, spin-polarised, light settings): 9 s on 16 vCPUs (AMD EPYC).", "r²SCAN single point with exchange couplings (18 atoms, 147 k-points, spin-polarised): 6.8 min on 16 vCPUs (Intel Xeon).", "UppASD, classical Heisenberg Monte Carlo temperature scan with the model's ground state (4 spins and 398 couplings per cell, supercells of some thousands of spins): 9.6 min on 2 vCPUs (AMD EPYC).", "Together these used 2.2 vCPU-hours."]}}